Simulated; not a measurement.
{"material": "amorphous Si₈₇Sc₁₃ oxynitride with 23% N", "family": "silicate, aluminate and oxynitride glasses", "design": {"Al": 0, "Mg": 0, "Sr": 0, "La": 0, "Y": 0, "Sc": 13, "Ta": 0, "Ti": 0, "nitrogen": 23}, "nominal_atomic_percent": {"Si": 31.8, "Sc": 4.75, "O": 48.85, "N": 14.59}, "method": "A learned potential (a NEP fitted to r²SCAN) cooled 16 melts of about 401 atoms from 4165 K at 7 K/ps in LAMMPS. Anions were kept from pairing in the melts, and any percentage of N in the name is of the anions. The densities and neighbours are the potential's, at 300 K, over the 16 that stayed amorphous. The mean coordination counts the anions around a cation, which lie within 2.75 Å of Sc and 2.1 Å of Si, or 0.1 Å more for nitrogen. The neighbours are counted in the same way. The rest are means over small cells, which the potential quenched faster. r²SCAN in the DFT code relaxed the atoms without spin, in a cell whose volume the potential had set, and HSE06 was run on the result. A gap lies between a cell's highest filled and lowest empty levels at Γ, so tail and defect states count. The formation energy is from the elements' crystals and O₂ and N₂ molecules, with no correction. The quench is many orders of magnitude faster than any real melt's, and the glass has no hydrogen or pores, so a deposited film may be denser or lighter. This composition may crystallise, unmix or lose nitrogen when it is really melted.", "check_against_measurements": {"summary": "This method's density was compared with 56 measurements on bulk silicate, aluminate and oxynitride glasses, of which 23 were new after the potential's last refit. It was 4% low on average and 11% low at worst, in the only glass with Ta, and a change between two glasses was off by 3.7% (root mean square). Only one glass had Ti, and every one with nitrogen also had Mg, Sr, Sc, Y or La. The number density is the same quantity over the known mean mass, so it has the same errors. No deposited film was compared, and nor was any gap, formation energy or coordination number.", "properties": {"density": {"bar": "met", "least_change_taken_as_resolved": "8%"}, "number density": {"bar": "met", "least_change_taken_as_resolved": "8%"}}}, "density_g_per_cm3": {"mean": 2.62, "standard_error": 0.012}, "atoms_per_nm3": {"mean": 75.41, "standard_error": 0.321}, "mean_coordination": {"mean": 4.171, "standard_error": 0.01}, "formation_energy_ev_per_atom": {"mean": -2.493, "standard_error": 0.006}, "r2scan_gap_ev": {"mean": 3.287, "standard_error": 0.185}, "hse06_gap_ev": {"mean": 4.45, "standard_error": 0.174}, "each_glass_density_g_per_cm3": [2.56, 2.543, 2.625, 2.599, 2.608, 2.635, 2.687, 2.723, 2.66, 2.644, 2.623, 2.629, 2.617, 2.577, 2.634, 2.565], "neighbours": {"Sc": {"O": {"number": 4.174, "distance_angstrom": 2.167}, "N": {"number": 1.109, "distance_angstrom": 2.227}}, "Si": {"O": {"number": 2.766, "distance_angstrom": 1.636}, "N": {"number": 1.24, "distance_angstrom": 1.734}}}, "small_cells": {"asked": 6, "relaxed": 6, "with_hse06": 6, "whose_relaxation_ended_early": 0, "with_crystalline_order": 0}, "run_times": ["a learned potential's quench at 7 K/ps in LAMMPS, 4 melts to a run, 4 runs (397 to 402 atoms): 5,108 to 6,185 s each on 4 vCPUs (AMD EPYC).", "a learned potential's quench of 6 small cells in LAMMPS (82 atoms): 358 s on 4 vCPUs (AMD EPYC).", "r²SCAN relaxation, 6 runs (82 atoms): 38 to 91 s each on 16 vCPUs (AMD EPYC, Intel Xeon).", "r²SCAN single point, 6 runs (82 atoms): 8 to 13 s each on 16 vCPUs (AMD EPYC).", "HSE06 single point, 6 runs (82 atoms): 16 to 39 s each on 16 vCPUs (AMD EPYC, Intel Xeon)."]}